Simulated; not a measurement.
{"formula": "PdScTeO6", "space_group": "P4_2nm", "property": "Bader charges", "method": {"name": "r²SCAN, with Bader's analysis of the density", "program": "our DFT code", "known_error": "In our tests on over 100 crystals, our DFT code's and VASP's mean charges of an element differed by 0.01 e in the median, and by about 0.3 e at most, in perchlorates, where our DFT code's match a calculation with all the electrons."}, "notes": ["A Bader charge is not an oxidation state: in a salt it's usually smaller, and in an alloy it also counts how the atoms share the space.", "Our own script averages the atoms' charges, and gives any maximum of the density on a bond between two like atoms of a non-metal or metalloid to those atoms.", "Electrons between the atoms, as in an electride, count as an atom's unless the density has a maximum there.", "The values leave out spin–orbit coupling.", "The remaining notes are on the crystal's structure and ground state.", "Without a U, r²SCAN can turn an insulating oxide or halide with moments into a metal.", "r²SCAN can give a metal moments that are too large, or that the real one lacks, and can choose the wrong order."], "caution": "The crystal's structure or ground state is in some doubt; see the notes after the results.", "values": {"mean_charges_e": {"Pd": 1.38, "Sc": 2.15, "Te": 3.41, "O": -1.16}, "mean_basin_volumes_Å3": {"Pd": 12.5, "Sc": 8.3, "Te": 8.7, "O": 12.6}}, "structure": {"cell": {"a": 4.727, "c": 9.415}, "sites": [["Pd", "2a", 0, 0, 0], ["Sc", "2a", 0, 0, 0.3268], ["Te", "2a", 0, 0, 0.6641], ["O", "4c", 0.188, 0.188, 0.8203], ["O", "4c", 0.1884, 0.1884, 0.5077], ["O", "4c", 0.2101, 0.2101, 0.1671]], "relaxed_in": "r²SCAN", "starting_structure": "a calculated one from the Alexandria database"}, "ground_state": {"method": "r²SCAN", "program": "our DFT code", "energy_above_hull_meV_per_atom": 52, "magnetic_order": "ferromagnetic", "kind_of_order_is_decided_in_this_method": false}, "notes_on_the_results": {"notes": ["The remaining notes are on the crystal's structure and ground state.", "The magnetic order is undecided, since the lowest states are too close to rank with confidence."]}, "run_times": {"this_property": ["Our DFT code, r²SCAN single point with Bader charges (18 atoms, 512 k-points, spin-polarised): 43 s on 16 vCPUs (AMD EPYC)."]}}